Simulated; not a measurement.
{"formula": "CsCePdCl6", "space_group": "C2", "property": "effective masses", "method": {"name": "r²SCAN+U without spin–orbit coupling or phonons, as the bare bands' conductivity masses, averaged over each edge's carriers at 300 K", "program": "The DFT code and BoltzTraP2 26.3.1"}, "notes": ["A carrier's mass is the harmonic mean over directions.", "The distance to the next band is the least at one k-point, among the states within 0.1 eV of the edge.", "The masses are averaged over magnetic domains.", "The moments are held in their order, which a real crystal may have lost at 300 K. Another order, even of nearly the same energy, can halve or double a heavy mass.", "Values are capped at 50 mₑ. A heavier mass is only rough, and the interpolation's noise can make it far too light.", "These masses can depend strongly on the U, and with the same U two codes differed by a quarter in one of our tests. Real carriers in such a crystal may hop as small polarons, which are left out.", "The remaining notes are on the crystal's structure and ground state.", "In our tests on UO₂, CeO₂ and CeF₃, the gap in r²SCAN+U was about 1 to 3 eV too narrow (against the measured gaps in Chen and Kaltsoyannis, J. Phys. Chem. C 126, 11426, 2022; Lukens et al., Chemical Science, 2023; and Itoh et al., Journal of Luminescence, 2009).", "r²SCAN+U can choose the wrong magnetic order, or give one to a crystal that really has none."], "caution": "Some of these results are doubtful; see the notes after them.", "values": {"electron_mass_mₑ": 8.2, "electron_masses_by_direction_mₑ": {"along b": 5.4, "along [101]": 5.7, "at 10° from [10−1]": "over 50"}, "electron_density_of_states_mass_mₑ": 11, "effective_density_of_conduction_states_at_300_K_per_cm3": 9e+20, "distance_to_the_next_conduction_band_of_its_spin_eV": 0.0, "hole_mass_mₑ": "over 50", "hole_masses_by_direction_mₑ": {"along b": "over 50", "at 2° from a": "over 50", "at 2° from the normal to the ab plane": "over 50"}, "hole_density_of_states_mass_mₑ": 24, "effective_density_of_valence_states_at_300_K_per_cm3": 3e+21, "distance_to_the_next_valence_band_of_its_spin_eV": 0.96}, "structure": {"cell": {"a": 7.118, "b": 10.46, "c": 8.386, "beta": 100.15}, "sites": [["Cs", "2a", 0, 0, 0], ["Ce", "2b", 0, 0.6353, 0.5], ["Pd", "2b", 0, 0.2539, 0.5], ["Cl", "4c", 0.1674, 0.4101, 0.6615], ["Cl", "4c", 0.1865, 0.7477, 0.7693], ["Cl", "4c", 0.1786, 0.0984, 0.655]], "relaxed_in": "r²SCAN+U (U = 1 eV on Ce)", "starting_structure": "a calculated one from the Alexandria database"}, "ground_state": {"method": "r²SCAN+U", "program": "dft", "energy_above_hull_meV_per_atom": 59, "magnetic_order": "antiferromagnetic"}, "notes_on_the_results": {"notes": ["Electrons: 5.37 mₑ along b, 5.72 along [101] and 200 at 10° from [10−1], with a harmonic mean of 8.20. Their density-of-states mass, with all bands and valleys, is 10.9 mₑ. At the edge's own wavevector, the next band of its spin lies 0.07 eV higher. Among the states within 0.1 eV of the edge, that vertical distance falls to zero.", "Holes: 8500 mₑ along b, 17000 at 2° from a and over 100000 at 2° from the normal to the ab plane, with a harmonic mean of 16000. Their density-of-states mass, with all bands and valleys, is 24.4 mₑ. At the edge's own wavevector, the next band of its spin lies 1.00 eV lower. Among the states within 0.1 eV of the edge, that vertical distance falls to about 0.96 eV.", "The gap of these bands, 0.90 eV, is well under HSE06's, 2.77, so their edges may be other states than the real ones, or have other shapes.", "The conduction band may be cerium's 4f, which r²SCAN misplaces.", "The magnetic cell is twice as large as the crystal's primitive cell. That folds the bands, so the next band can be the same one, brought from another wavevector.", "The interpolation failed our checks on a uniform k-mesh of 108 points, so these masses are from one of 270, with any finer points near the band edges.", "A check of the slopes at some points suggests that the interpolation makes the holes about 9% too light."], "on_the_method": {"known_error": "We have no test on magnets or on bands as narrow as its electrons' and holes', whose masses depend strongly on the functional and the U, and whose real carriers often hop as small polarons."}}, "run_times": {"this_property": ["r²SCAN+U single point with band energies, 13 runs (18 atoms, 72 k-points, spin-polarised): from 2.5 min (bands at 175 k-points) to 12 min (bands at 340 k-points) on 16 vCPUs, summing to 81 min.", "BoltzTraP2, band interpolation and Boltzmann transport, 2 runs (18 atoms, 6 bands): 2 s (190 irreducible k-points) and 38 s (1,561 irreducible k-points) on 4 vCPUs (AMD EPYC).", "Together these used 22 vCPU-hours."]}}